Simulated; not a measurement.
{"formula": "Ru2Si3", "space_group": "Pbcn", "property": "relaxed structure and ground state", "method": {"name": "vdW-DF-cx", "program": "VASP 6.6.1", "in_general": "The crystal is relaxed with density functional theory in VASP, a plane-wave PAW code, using vdW-DF-cx, a nonlocal van der Waals functional, with spin. DFT starts from a learned potential's guess (PET-MAD or PET-OMat) where that lies near the starting structure, and from the starting structure too where the guess goes far. A few collinear magnetic orders are tried wherever a moment survives, and the relaxation keeps the starting symmetry unless such an order lowers it. All this is at 0 K, for perfectly ordered crystals, without zero-point energy, spin–orbit coupling or a Hubbard U. VASP gives the energies, forces and stresses, and our own optimiser moves the atoms and the cell, with the stress corrected for the finite cutoff."}, "values": {"volume_Å3_per_atom": 13.73, "density_g_per_cm3": 6.93, "formation_energy_eV_per_atom": -0.637, "band_gap_eV": 0.54, "least_direct_gap_eV": 0.54, "magnetic_order": "none"}, "structure": {"cell": {"a": 11.063, "b": 8.964, "c": 5.536}, "sites": [["Ru", "4c", 0, 0.0407, 0.25], ["Ru", "4c", 0, 0.5751, 0.25], ["Ru", "8d", 0.246, 0.1873, 0.2362], ["Si", "8d", 0.0734, 0.2076, 0.945], ["Si", "8d", 0.1305, 0.3931, 0.3946], ["Si", "8d", 0.1801, 0.0633, 0.5871]], "relaxed_in": "vdW-DF-cx", "starting_structure": "a calculated one from the Materials Project", "before_relaxation": {"space_group": "Pbcn", "cell": {"a": 11.091, "b": 8.951, "c": 5.543}, "sites": [["Ru", "4c", 0, 0.0399, 0.25], ["Ru", "4c", 0, 0.5762, 0.25], ["Ru", "8d", 0.2456, 0.1878, 0.2369], ["Si", "8d", 0.0741, 0.2056, 0.9418], ["Si", "8d", 0.1321, 0.3962, 0.3963], ["Si", "8d", 0.1797, 0.0628, 0.5868]]}}, "notes_on_the_results": {"notes": ["Relaxed Ru₂Si₃: space group Pbcn, 40 atoms in the primitive cell, 13.73 Å³ per atom, 6.93 g/cm³", "Neighbours: Ru1 has 8 Si at 2.38 to 2.74 Å and 4 Ru (2 at 2.86 and 2 at 3.02 Å). Ru2 has 6 Si (2 at 2.32, 2 at 2.37 and 2 at 2.46 Å) and 4 Ru (2 at 2.99 and 2 at 3.08 Å). Ru3 has 7 Si at 2.35 to 2.52 Å and 4 Ru (3 at 2.99 and 1 at 3.02 Å). Si1 has 5 Ru at 2.37 to 2.60 Å and 3 Si (1 at 2.64, 1 at 2.70 and 1 at 2.81 Å). Si2 has 4 Ru at 2.32 to 2.46 Å and 2 Si at 2.73 and 2.80 Å. Si3 has 5 Ru at 2.35 to 2.74 Å and 4 Si at 2.64 to 2.81 Å.", "Formation energy: −0.637 eV per atom, from hcp Ru (space group P6_3/mmc) and Si (space group Fd-3m).", "Magnetism: no moments survive from a start with parallel spins.", "Band gap (vdW-DF-cx): 0.54 eV, direct, at Γ."]}, "run_times": {"this_calculation": ["The learned potential PET-MAD, first guess at the structure, which DFT may not use (40 atoms): 13 s on 4 vCPUs (AMD EPYC).", "VASP, vdW-DF-cx single point, 3 runs (40 atoms): from 4.7 min (8 k-points, spin-polarised, light settings) to 8.6 min (64 k-points) on 32 vCPUs (AMD EPYC), summing to 19 min.", "The learned potential PET-OMat, finite-difference Hessian to precondition DFT's relaxation (40 atoms): 18 s on 4 vCPUs (AMD EPYC).", "VASP, vdW-DF-cx relaxation (40 atoms, 24 k-points, 5 steps): 10 min on 32 vCPUs (AMD EPYC).", "VASP, vdW-DF-cx single point with band energies (40 atoms, 54 k-points, bands at 73 k-points): 16 min on 32 vCPUs (AMD EPYC).", "Together these used 24 vCPU-hours."]}}